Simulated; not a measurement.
{"material": "amorphous Si₅₉C₃₀H₁₁ at 2.149 g/cm³", "family": "covalent amorphous films", "design": {"base": "Si", "second": "H", "second_percent": 11, "third": "C", "third_percent": 30, "fourth": null, "fourth_percent": 0, "packing": 89}, "nominal_atomic_percent": {"C": 30.0, "H": 11.0, "Si": 59.0}, "method": "One cell of this glass, which learned potentials quenched from the melt and DFT then relaxed. One cell's values scatter about the glass's. Springs hindered gas molecules from forming while it was hot, and where there is Si they also hinder any O from bonding to C or H. The density is an input. So fast a quench leaves far more dangling bonds than a real film has, and the composition may really crystallise or unmix. VASP then calculated the cells in r²SCAN+rVV10 at one k-point, without spin. A cell counts as relaxed if no force is over 0.15 eV/Å. A learned potential proposes how the ions follow a strain or a field, and directions in which it slides are pinned. That can leave one cell's modulus a fifth too high. The moduli are Voigt's averages, an upper bound. Neighbours are counted within 0.4 Å of the sum of their covalent radii but not across four-membered rings, and their means are over the atoms other than hydrogen. The mean bond length averages each kind of bond's median, and leaves out bonds to hydrogen. The formation energy is from the elements' crystals and molecules, whose runs had their own cutoff and k-meshes, with no correction. The electrons' responses are plain r²SCAN's. The spectrum is of independent electrons on a finer mesh, with the empty bands raised by HSE06's shift. The index is at 633 nm, from ε∞ in a finite field, with that spectrum's dispersion. A defect's absorption can pull a cell's index below √ε∞.", "check_against_measurements": {"summary": "Against measurements on deposited films, at their measured densities, this method's mean error, and its root-mean-square error in a change, were: Young's modulus 15% high and 31% (9 cases, and 4 with no value); index 31% high and 76% (10 cases, and 7 with no value); dielectric constant κ 4% low and 23% (13 cases, and 1 with no value). Over amorphous materials of all sorts, they were 1% high and 2% for 50 bond lengths, and 1% high and 13% for 53 coordination numbers. The index did no better than predicting no change. No formation energy or thermal conductivity was compared.", "properties": {"Young's modulus": {"bar": "missed, with an error in a change of 31%, against a bar of 22% and 143% for predicting no change", "least_change_taken_as_resolved": "37%"}, "dielectric constant κ": {"bar": "missed, with an error in a change of 23%, against a bar of 15% and 40% for predicting no change", "least_change_taken_as_resolved": "27%"}, "mean bond length": {"bar": "missed, with an error in a change of 2.7% among films, against a bar of 2% and 22% for predicting no change", "least_change_taken_as_resolved": "4%"}, "mean coordination number": {"bar": "missed, with an error in a change of 13% (15% among films), against a bar of 10% and 69% for predicting no change", "least_change_taken_as_resolved": "17%"}}, "failed": {"refractive index": "an error in a change of 76%, against a bar of 3.5% and 18% for predicting no change"}}, "atoms_in_the_cell": {"C": 33, "H": 12, "Si": 65}, "density_g_per_cm3": 2.149, "youngs_modulus_gpa": 96.694, "mean_coordination": 3.867, "mean_bond_length_angstrom": 2.062, "formation_energy_ev_per_atom": 0.276, "pressure_gpa": -5.232, "bulk_modulus_gpa": 48.316, "shear_modulus_gpa": 41.448, "hse06_gap_between_levels_at_gamma_ev": 0.647, "failures": ["It gave no response to a field. Its ε∞ was very uneven or far too large, as a level in the gap can make it, and is left out."], "structure_from_the_learned_potential": {"cubic_cell_side_angstrom": 11.996, "positions_angstrom": {"C": [[1.053, 7.428, 4.89], [0.971, 3.995, 10.216], [9.503, 7.253, 1.134], [9.599, 9.776, 8.697], [6.827, 5.965, 4.9], [2.541, 9.026, 2.779], [0.759, 8.958, 7.769], [8.982, 10.333, 2.172], [8.556, 4.845, 2.726], [9.963, 4.431, 9.767], [7.834, 4.902, 11.83], [8.485, 7.84, 3.877], [11.241, 8.663, 3.26], [10.867, 4.408, 0.709], [10.99, 6.869, 8.015], [0.707, 6.482, 1.936], [3.8, 6.492, 4.864], [8.551, 4.84, 7.12], [9.421, 2.025, 11.566], [1.031, 10.482, 5.134], [7.506, 8.131, 6.895], [6.827, 9.325, 9.967], [10.426, 5.799, 5.007], [11.709, 4.065, 7.318], [11.381, 6.886, 11.116], [7.624, 11.984, 9.85], [5.472, 8.743, 3.961], [8.801, 7.217, 9.946], [10.421, 8.955, 5.824], [6.448, 6.738, 1.853], [1.928, 4.089, 1.185], [3.804, 6.588, 1.677], [6.38, 2.129, 11.876]], "H": [[2.021, 0.859, 6.22], [9.979, 0.537, 8.491], [8.222, 11.678, 7.122], [3.541, 11.171, 4.27], [8.045, 10.182, 5.208], [1.772, 11.65, 2.724], [0.888, 11.024, 11.629], [4.8, 3.928, 5.221], [1.62, 8.523, 11.079], [3.864, 5.848, 10.928], [11.246, 2.112, 9.539], [5.298, 0.196, 6.641]], "Si": [[9.84, 7.921, 11.404], [8.724, 3.348, 5.905], [0.935, 7.997, 2.983], [1.064, 10.72, 8.452], [7.411, 10.957, 1.429], [5.703, 8.922, 6.062], [3.692, 9.679, 1.209], [11.282, 10.09, 4.485], [5.165, 6.431, 8.362], [11.153, 6.248, 0.861], [10.047, 3.763, 2.306], [9.489, 3.955, 11.506], [5.117, 5.236, 2.029], [2.261, 10.657, 3.724], [11.279, 4.19, 4.198], [10.856, 8.772, 7.608], [9.337, 1.656, 1.525], [5.181, 5.151, 4.463], [1.509, 4.914, 7.246], [7.019, 1.437, 1.618], [10.404, 5.447, 6.885], [3.616, 3.221, 1.299], [6.13, 4.022, 11.877], [8.279, 4.167, 8.925], [7.147, 6.235, 6.768], [8.703, 5.975, 4.215], [3.836, 7.735, 3.401], [11.181, 2.684, 6.06], [7.779, 1.742, 10.56], [0.896, 7.082, 8.354], [10.362, 6.274, 9.652], [5.109, 7.629, 0.762], [11.934, 11.371, 10.53], [8.06, 6.0, 1.325], [1.638, 8.792, 6.086], [2.187, 6.052, 0.814], [5.059, 10.907, 7.362], [1.194, 7.1, 10.762], [6.031, 10.994, 9.505], [4.508, 4.819, 10.039], [2.061, 5.821, 4.981], [3.884, 7.546, 6.474], [11.541, 3.724, 9.152], [2.504, 3.755, 9.234], [10.038, 11.583, 2.812], [8.12, 8.588, 8.775], [7.472, 5.978, 10.301], [5.583, 9.874, 2.438], [7.363, 3.617, 3.6], [6.72, 7.433, 3.587], [11.195, 7.519, 4.814], [1.193, 4.886, 2.894], [4.174, 11.324, 11.122], [3.831, 1.724, 9.255], [3.241, 11.419, 8.901], [0.852, 11.94, 6.374], [11.197, 1.607, 11.1], [4.524, 1.676, 11.544], [7.847, 10.545, 11.123], [0.495, 3.593, 11.959], [5.831, 7.727, 10.362], [8.876, 11.539, 8.448], [8.593, 8.83, 5.49], [10.049, 10.02, 10.553], [9.536, 8.574, 2.505]]}}, "structure_relaxed_by_dft": {"cubic_cell_side_angstrom": 11.996, "positions_angstrom": {"C": [[1.054, 7.448, 4.899], [0.953, 4.06, 10.243], [9.476, 7.236, 1.133], [9.611, 9.762, 8.696], [6.813, 5.844, 4.876], [2.539, 9.02, 2.807], [0.753, 8.966, 7.783], [8.995, 10.291, 2.123], [8.601, 4.881, 2.753], [9.958, 4.429, 9.785], [7.819, 4.871, 11.836], [8.483, 7.814, 3.889], [11.232, 8.669, 3.264], [10.846, 4.388, 0.742], [10.998, 6.886, 8.055], [0.673, 6.481, 1.957], [3.752, 6.509, 4.895], [8.564, 4.847, 7.165], [9.419, 2.002, 11.562], [1.034, 10.504, 5.152], [7.493, 8.114, 6.87], [6.803, 9.33, 9.926], [10.489, 5.811, 5.051], [11.72, 4.075, 7.349], [11.371, 6.873, 11.139], [7.639, 11.976, 9.769], [5.48, 8.678, 3.953], [8.781, 7.221, 9.951], [10.412, 8.966, 5.83], [6.415, 6.638, 1.854], [1.924, 4.111, 1.196], [3.776, 6.586, 1.697], [6.393, 2.083, 11.781]], "H": [[2.049, 0.874, 6.259], [10.028, 0.526, 8.475], [8.304, 11.671, 7.053], [3.586, 11.129, 4.326], [8.026, 10.173, 5.173], [1.843, 11.675, 2.75], [0.873, 10.98, 11.664], [4.733, 3.948, 5.303], [1.598, 8.543, 11.078], [3.95, 5.843, 10.991], [11.25, 2.101, 9.538], [5.34, 0.195, 6.478]], "Si": [[9.833, 7.923, 11.409], [8.864, 3.528, 5.816], [0.929, 7.996, 3.001], [1.04, 10.74, 8.465], [7.421, 10.916, 1.351], [5.689, 8.931, 6.042], [3.642, 9.662, 1.228], [11.277, 10.102, 4.487], [5.123, 6.451, 8.356], [11.124, 6.228, 0.872], [10.017, 3.721, 2.325], [9.487, 3.936, 11.518], [5.03, 5.178, 2.083], [2.292, 10.662, 3.757], [11.267, 4.147, 4.227], [10.855, 8.773, 7.621], [9.194, 1.632, 1.524], [5.051, 5.172, 4.514], [1.522, 4.923, 7.28], [6.844, 1.337, 1.584], [10.439, 5.474, 6.945], [3.625, 3.211, 1.272], [6.137, 3.954, 11.8], [8.278, 4.128, 8.942], [7.144, 6.211, 6.763], [8.831, 5.995, 4.206], [3.82, 7.727, 3.412], [11.228, 2.667, 6.092], [7.798, 1.707, 10.52], [0.916, 7.085, 8.392], [10.352, 6.269, 9.685], [5.118, 7.614, 0.783], [11.937, 11.361, 10.559], [8.052, 5.959, 1.329], [1.617, 8.822, 6.096], [2.152, 6.068, 0.823], [5.068, 10.957, 7.266], [1.189, 7.109, 10.788], [6.03, 11.012, 9.415], [4.534, 4.82, 10.04], [2.021, 5.819, 5.001], [3.858, 7.574, 6.5], [11.54, 3.728, 9.184], [2.492, 3.745, 9.284], [10.019, 11.571, 2.769], [8.114, 8.581, 8.762], [7.462, 5.958, 10.297], [5.605, 9.776, 2.377], [7.391, 3.955, 3.947], [6.728, 7.35, 3.582], [11.211, 7.548, 4.83], [1.172, 4.887, 2.913], [4.13, 11.398, 10.959], [3.941, 1.835, 9.069], [3.232, 11.488, 8.753], [0.841, 11.993, 6.394], [11.208, 1.601, 11.13], [4.541, 1.722, 11.409], [7.842, 10.543, 11.062], [0.486, 3.615, 11.982], [5.815, 7.734, 10.352], [8.918, 11.527, 8.404], [8.587, 8.822, 5.483], [10.045, 10.016, 10.573], [9.532, 8.549, 2.5]]}}, "run_times": ["melt and quenches on learned NEPs in LAMMPS, and an anneal on PET-MAD-S 1.6, 6 runs (107 to 110 atoms): 3,830 to 4,039 s each on 4 vCPUs (AMD EPYC).", "r²SCAN+rVV10 relaxation in VASP, 5 runs (107 to 110 atoms): 572 to 1,400 s each on 16 vCPUs (AMD EPYC, Intel Xeon).", "r²SCAN response to a field in VASP, 2 runs (107 to 110 atoms): 3,122 to 3,650 s each on 16 vCPUs (AMD EPYC).", "r²SCAN+rVV10 force constants in VASP, 2 runs (107 to 110 atoms): 678 to 1,189 s each on 16 vCPUs (AMD EPYC).", "r²SCAN+rVV10 elastic constants in VASP, 5 runs (107 to 110 atoms): 1,013 to 2,114 s each on 16 vCPUs (AMD EPYC).", "HSE06 levels in VASP, 3 runs (107 to 110 atoms): 103 to 139 s each on 16 vCPUs (AMD EPYC).", "r²SCAN optical spectrum in VASP, 3 runs (107 to 110 atoms): 370 to 816 s each on 16 vCPUs (AMD EPYC, Intel Xeon).", "r²SCAN response to a field in VASP, with no result: 102 s on 16 vCPUs (AMD EPYC)."]}